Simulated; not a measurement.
{"formula": "LaRuSbO6", "space_group": "P312", "property": "magnetic ground state among collinear orders", "method": {"name": "r²SCAN", "program": "dft", "known_error": "On insulators without a U in our tests, it told rightly whether a magnet has a net moment or is an antiferromagnet in 124 of 135, missed measured ordered moments by 0.4 μB on average, and gave an order to 9 of 22 that really have none. Its competing phases and elements may have used any of our builds. Put on one zero, their energies agreed within 0.13 meV per atom in nine of ten, but about one magnetic run in fifty ended in another state."}, "notes": ["The moments are spins alone, and a site's is that within a sphere whose radius is about 0.4 of its atom's shortest bond. That holds only a third to three quarters of a 4d or 5d ion's spin.", "The values with spin–orbit coupling rest on a further run, with no atom moved and the spins started along c. All the others leave it out.", "The magnetic orders were compared without spin–orbit coupling, which is strong on Ru, and can change which is lowest."], "caution": "Some of these results are doubtful; see the notes after them.", "structure": {"cell": {"a": 5.272, "c": 5.191}, "sites": [["La", "1a", 0, 0, 0], ["Ru", "1d", "1/3", "2/3", 0.5], ["Sb", "1f", "2/3", "1/3", 0.5], ["O", "6l", -0.0004, 0.3677, 0.2895]], "relaxed_in": "r²SCAN", "starting_structure": "a calculated one, made by putting other elements into a structure from the Materials Project or the Crystallography Open Database and relaxing it with the learned potential PET-OMat"}, "values": {"magnetic_order": "antiferromagnetic", "kind_of_order_is_decided_in_this_method": false, "net_moment_μB_per_formula_unit": 0.0, "site_moments_μB": {"Ru": [1.15, -1.15], "O": [0.11, -0.11, 0.07, -0.07, 0.0]}, "with_spin_orbit": {"sizes_of_spin_moments_μB": {"Ru": 1.14}}, "without_it_on_the_same_k_points": {"sizes_of_spin_moments_μB": {"Ru": 1.15}}, "list_of_orders_from_another_structure_or_filling": [{"order": "an order that has the ground state's share of opposed spins among its nearest pairs (spins opposed in all of the Ru–Ru pairs at 5.18 Å and none at 5.27 Å)", "energy_meV_per_magnetic_atom": -2.2}, {"order": "parallel spins", "energy_meV_per_magnetic_atom": 0}, {"order": "spins opposed in all of the Ru–Ru pairs at 5.18 Å and 1/3 at 5.27 Å", "energy_meV_per_magnetic_atom": 3.9}, {"order": "spins opposed in none of the Ru–Ru pairs at 5.18 Å and 2/3 at 5.27 Å", "energy_meV_per_magnetic_atom": 8.5}]}, "ground_state": {"method": "r²SCAN", "program": "dft", "energy_above_hull_meV_per_atom": 33}, "notes_on_the_results": {"notes": ["By their coarse meshes of k-points, the list's energies can be several meV off.", "The runs in the list of orders may have had another structure, spin state or filling of the orbitals than the ground state, so their energies needn't measure the coupling of its spins.", "The magnetic order is undecided, since the lowest states are too close to rank with confidence. Spins are opposed in all of the Ru–Ru pairs at 5.19 Å and in none at 5.27 Å. The spins form alternating (001) layers, 5.2 Å apart.", "This is the lowest state found from seven collinear starts and from another calculation's result. The list's distances and energies, per Ru, are from rougher runs with fewer k-points, on the structure to which parallel spins first relaxed. With the two compared states relaxed and with the full k-points, this state lies 1.0 meV per Ru below parallel spins. The two may differ in their structure, moments or orbitals as well as their order, so that needn't be a coupling of the spins, and the lead may be smaller. In the rougher runs, an opposed order at −2.2 meV per Ru has a gap in r²SCAN that is 0.11 eV wider than parallel spins'. The list leaves out further states.", "Parallel spins end 32 meV per Ru lower from a later start than from an earlier one, which may come from another structure, other moments or another filling of the orbitals.", "In its magnetic order, a distortion strains the crystal by up to 1.4% and shifts atoms by up to 0.04 Å, which is averaged out in the structure that is given. Before that averaging, Ru has 6 O (2 at 1.96, 2 at 1.99 and 2 at 2.05 Å).", "Without a U, the gap in r²SCAN of a compound with moments on an open d shell can be several times too narrow.", "The search for the ground state also went on from the structure and moments of another calculation of this crystal, which had ended lower than its usual starts, and whose times aren't counted here. That calculation began from the same starting structure."]}}